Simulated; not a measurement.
{"formula": "Cs2BaPa2O7", "space_group": "I4/mmm", "property": "refractive index and optical absorption", "method": {"name": "r²SCAN by independent particles, moved to HSE06's gap, without excitons, local fields, phonons or spin–orbit coupling", "program": "dft", "known_error": "In our tests on 54 crystals with direct gaps over 1.2 eV, it missed the refractive index measured below the gap by 3% on average, while Abbe numbers were about a quarter too high, and absorption near the edge was often only half the measured."}, "notes": ["If p, d or f levels of Pa form a band edge, spin–orbit coupling mixes them, which can brighten a weak or forbidden transition, though not one that parity forbids. r²SCAN misplaces the f levels of Pa, so the transitions from or to them are unreliable.", "The onsets share the error of HSE06's gap. In our three tests on gaps that end in an empty f level, HSE06 without spin–orbit coupling lay 0 to 1.1 eV above the measured optical gap.", "Coordinates of k are in the reciprocal axes of the conventional cell.", "The remaining notes are on the crystal's structure and ground state.", "Few compounds of Pa have been made, so a missing competing phase is likelier than usual.", "Where empty 5f levels set the gap, that in r²SCAN can be far narrower than a hybrid functional's, and we haven't tested it against measurement.", "With spin–orbit coupling a gap in r²SCAN is usually too narrow, so it needn't be nearer the real one than the gap without."], "caution": "Some of these results are doubtful; see the notes after them.", "structure": {"cell": {"a": 4.439, "c": 23.931}, "sites": [["Cs", "4e", 0, 0, 0.1938], ["Ba", "2a", 0, 0, 0], ["Pa", "4e", 0, 0, 0.4076], ["O", "2b", 0, 0, 0.5], ["O", "4e", 0, 0, 0.3234], ["O", "8g", 0, 0.5, 0.0823]], "relaxed_in": "r²SCAN", "starting_structure": "a calculated one from the Alexandria database"}, "values": {"refractive_index_at_long_wavelengths": 1.89, "electronic_permittivity": 3.58, "refractive_index_at_589_nm": 1.92, "refractive_index_at_589_nm_by_polarisation": {"across c": 1.91, "along c": 1.96}, "birefringence_at_long_wavelengths": 0.049, "birefringence_at_589_nm": 0.05, "abbe_number": 40, "onset_of_direct_absorption_at_1_per_μm_eV": 5.37, "onset_above_band_gap_eV": 0.48, "onset_of_direct_absorption_at_10_per_μm_eV": 5.93, "direct_absorption_at_589_nm_per_μm": 0, "efficiency_of_an_ideal_solar_cell_0.5_μm_thick_by_direct_absorption_percent": 0.0}, "ground_state": {"method": "r²SCAN", "program": "dft", "energy_above_hull_meV_per_atom": 0, "magnetic_order": "none"}, "notes_on_the_results": {"notes": ["Every transition is moved up by 1.50 eV, which makes the least direct gap 4.89 eV, as in HSE06. That is also its band gap.", "The transition across r²SCAN's least direct gap, at the zone-boundary point k = (0, 0, 1), is forbidden or nearly so: its Kane energy 2|p|²/m is under 0.01 eV. The first transition at that point whose mean Kane energy is 1 eV or more lies 2.42 eV higher.", "Direct absorption that is under 1 per μm, but can still matter in a thick piece, begins at the least direct gap of 4.89 eV.", "The polarisations' onsets lie close together: their spread, from where one reaches 1 per μm to where all do, is 0.02 eV.", "Up to 12 eV, the mean ε₂, smoothed by 0.1 eV, has peaks of 3.0 at 6.6 eV, 4.5 at 8.6 eV and 5.0 at 9.6 eV.", "Spin–orbit coupling, which is left out, narrows the least direct gap by 0.42 eV, and may move the onsets by as much."]}, "run_times": {"this_property": ["HSE06 single point with band energies (12 atoms, 25 k-points, bands at 5 k-points): 46 s on 16 vCPUs (AMD EPYC).", "r²SCAN single point with independent-particle optics (12 atoms, 100 k-points, 50-point k-mesh for the optics, 123 bands, k·p interpolation between the k-points): 38 s on 4 vCPUs (AMD EPYC).", "r²SCAN single point with independent-particle optics (12 atoms, 100 k-points, 1 k-point for the optics, 51 empty bands): 15 s on 4 vCPUs (AMD EPYC).", "Together these used 16 vCPU-minutes."]}}